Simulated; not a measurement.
{"formula": "RbAgGa2Br8", "space_group": "P-3", "property": "orbital make-up of the electronic states", "method": {"name": "r²SCAN+rVV10, with Löwdin's projections of the states", "program": "our DFT code", "known_error": "In our tests on 61 crystals, our DFT code and VASP agreed within 0.05 eV on a centre and 1 point on a share nine times in ten, but another choice of orbitals often changes a share by 10 to 60% of itself, and typically moves a centre by 0.1 eV, or by 0.3 for an early metal's d and 0.7 for a metal's p."}, "notes": ["Our DFT code projects the states on free atoms' orbitals, made orthogonal by Löwdin's method, and our own script averages over energy, so counts and shares are approximate.", "A shell's centre is the mean energy of the middle 80% of its filled states, over all its element's atoms, and its marks are the means around their 10% and 90% points. Its count includes its share of the bonds, so a formally empty shell has one too.", "Energies are from the valence-band top, and states are counted down to −12 eV, or −17 for Rb 4p, Ga 4s, Ga 4p and Br 4p. A shell may have gaps between its marks, so its centre is a mean and needn't be a level. Weight in a distant band can pull a mark far out, and the centre too.", "The shares of the highest filled and the lowest empty state are means over any states that are degenerate with them. Those within 0.3 eV can differ, since a flatter band nearby can outweigh that state.", "These states are calculated without spin–orbit coupling, which would split Br 4p and Rb 4p.", "The remaining notes are on the crystal's structure and ground state.", "r²SCAN+rVV10 puts Cu's and Ag's filled d levels too high, so such a compound's gap is typically 1 to 2 eV too narrow, and can close."], "caution": "Some of these results are doubtful; see the notes after them.", "values": {"filled_shells": {"Rb 4p": {"electrons_per_atom": 6.0, "centre_eV": -9.9, "lower_mark_eV": -9.9, "upper_mark_eV": -9.9}, "Ag 4d": {"electrons_per_atom": 9.9, "centre_eV": -1.9, "lower_mark_eV": -3.2, "upper_mark_eV": -0.3}, "Ga 4s": {"electrons_per_atom": 1.0, "centre_eV": -7.62, "lower_mark_eV": -14.9, "upper_mark_eV": -5.6}, "Ga 4p": {"electrons_per_atom": 1.6, "centre_eV": null, "lower_mark_eV": null, "upper_mark_eV": -2.1}, "Br 4p": {"electrons_per_atom": 5.4, "centre_eV": -2.02, "lower_mark_eV": -4.1, "upper_mark_eV": -0.7}}, "shares_within_0.3_eV_of_the_valence_band_top_percent": {"Br 4p": 61, "Ag 4d": 36, "Ga 4p": 1, "the rest": 2}, "shares_within_0.3_eV_of_the_conduction_band_bottom_percent": {"Ga 4s": 30, "Br 4p": 28, "Ga 4p": 1, "the rest": 41}, "shares_of_the_highest_filled_state_percent": {"Br 4p": 65, "Ag 4d": 34, "the rest": 1}, "shares_of_the_lowest_empty_state_percent": {"Ga 4s": 29, "Br 4p": 24, "the rest": 47}}, "structure": {"cell": {"a": 6.679, "c": 9.625}, "sites": [["Rb", "1a", 0, 0, 0], ["Ag", "1b", 0, 0, 0.5], ["Ga", "2d", "1/3", "2/3", 0.2479], ["Br", "2d", "1/3", "2/3", 0.0054], ["Br", "6g", -0.0048, 0.3364, 0.3219]], "relaxed_in": "r²SCAN+rVV10", "starting_structure": "a calculated one from the Alexandria database"}, "ground_state": {"method": "r²SCAN+rVV10", "program": "our DFT code", "energy_above_hull_meV_per_atom": 0, "magnetic_order": "none"}, "notes_on_the_results": {"notes": ["Part of Ga 4p lies far down, among the s bands, which pull its lower mark down to −14.7 eV, and can pull its centre too, which comes out at −6.61 eV, so neither is given as a value.", "The highest energy at which Rb 4p holds most of the states is −9.88 eV, and the next band begins 3.75 eV above that.", "The rest of the states lies in shells that aren't named, such as most elements' outer s, or in no orbital, as between the atoms. At the conduction-band bottom it is so large that the named shells are a poor description. Most metals' empty p shells aren't projected on, so their neighbours' counts and shares take in part of that weight."]}, "run_times": {"this_property": ["Our DFT code, r²SCAN+rVV10 single point with density of states (12 atoms, 75 k-points, 600-point k-mesh for the density of states): 36 s on 16 vCPUs (Intel Xeon)."]}}